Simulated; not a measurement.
{"formula": "Zn", "space_group": "P6_3/mmc", "property": "the optical frequencies, with the atoms that move in each", "method": {"name": "lattice dynamics at Γ, starting from the crystal as relaxed in PBEsol", "program": "our DFT code", "run_in": "PBEsol", "as_run": ["Our DFT code calculated the vibrations at Γ by perturbation theory in PBEsol, for the relaxed crystal."], "in_general": "The harmonic frequencies at the zone centre of the primitive cell are calculated in the ground state's own method and magnetic order, for a metal or an insulator. They leave out the longitudinal shift, anharmonicity and the rest of the zone, so they can't show that a crystal is stable. Against 15 or more crystals' measurements, r²SCAN's and HSE06's highest frequency was typically 2 or 3% off, more if soft. Our DFT code gives the force constants, or VASP the forces on displaced atoms, from which our own scripts take them. The scripts impose the crystal's symmetry and the acoustic sum rule, and find the modes."}, "notes": ["Our DFT code calculated the vibrations at Γ by perturbation theory in PBEsol, for the relaxed crystal."], "structure": {"cell": {"a": 2.615, "c": 4.769}, "sites": [["Zn", "2c", "1/3", "2/3", 0.25]], "relaxed_in": "PBEsol", "starting_structure": "a measured one from the Crystallography Open Database"}, "values": {"lowest_optical_vibration_at_Γ_in_cm⁻¹": 78, "highest_vibration_at_Γ_without_the_longitudinal_shift_in_cm⁻¹": 159}, "notes_on_the_results": {"notes": ["Optical vibrations at Γ in cm⁻¹: 78 (×2), 159.", "The root mean square of all the frequencies at Γ, with the three acoustic ones as zero, is 79 cm⁻¹."]}, "run_times": {"this_calculation": ["Our DFT code, PBEsol DFPT Γ-point phonons with their ground state (2 atoms, 8,750 k-points): 14 s on 16 vCPUs (AMD EPYC)."]}}